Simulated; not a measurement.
{"formula": "GdOF", "space_group": "P4/nmm", "property": "Bader charges", "method": {"name": "r²SCAN, with Bader's analysis of the density", "program": "our DFT code", "known_error": "In our tests on over 100 crystals, our DFT code's and VASP's mean charges of an element differed by 0.01 e in the median, and by about 0.3 e at most, in perchlorates, where our DFT code's match a calculation with all the electrons."}, "notes": ["A Bader charge is not an oxidation state: in a salt it's usually smaller, and in an alloy it also counts how the atoms share the space.", "Our own script averages the atoms' charges, and gives any maximum of the density on a bond between two like atoms of a non-metal or metalloid to those atoms.", "The remaining notes are on the crystal's structure and ground state.", "The gap in r²SCAN is typically 20 to 30% too narrow, by our tests.", "r²SCAN can choose the wrong magnetic order, or give one to a crystal that really has none."], "structure": {"origin_choice": 2, "cell": {"a": 3.894, "c": 5.553}, "sites": [["Gd", "2c", 0.25, 0.25, 0.2129], ["O", "2a", 0.75, 0.25, 0], ["F", "2b", 0.75, 0.25, 0.5]], "relaxed_in": "r²SCAN", "starting_structure": "a calculated one from the Alexandria database"}, "values": {"mean_charges_e": {"Gd": 2.21, "O": -1.37, "F": -0.84}, "mean_basin_volumes_Å3": {"Gd": 14.4, "O": 13.8, "F": 13.9}}, "ground_state": {"method": "r²SCAN", "program": "our DFT code", "energy_above_hull_meV_per_atom": 9, "magnetic_order": "antiferromagnetic"}, "notes_on_the_results": {"notes": ["The remaining notes are on the crystal's structure and ground state.", "The crystal lies 9 meV per atom above another structure of this formula, one from the Materials Project in space group R-3m."]}, "run_times": {"this_property": ["Our DFT code, r²SCAN single point with Bader charges (6 atoms, 490 k-points, spin-polarised): 52 s on 4 vCPUs (Intel Xeon)."]}}